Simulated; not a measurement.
{"formula": "Ti3AuO", "space_group": "Pm-3m", "property": "phonon-limited electrical resistivity", "method": {"name": "An attempt at harmonic phonons and their coupling to the electrons by linear response in r²SCAN, without spin–orbit coupling, and then at the Boltzmann equation, whose result our own script scales to the converged plasma energy", "program": "dft", "known_error": "In our tests it gave 0.35 to 1.6 times the measured resistivities of 37 compounds, and typically 0.85 times."}, "notes": ["The remaining notes are on the crystal's structure and ground state.", "r²SCAN can give a metal moments that are too large, or that the real one lacks, and can choose the wrong order."], "caution": "Some of these results are doubtful; see the notes after them.", "structure": {"cell": {"a": 4.115}, "sites": [["Ti", "3c", 0, 0.5, 0.5], ["Au", "1a", 0, 0, 0], ["O", "1b", 0.5, 0.5, 0.5]], "relaxed_in": "r²SCAN", "starting_structure": "a calculated one, made by putting other elements into a structure from the Materials Project or the Crystallography Open Database and relaxing it with the learned potential PET-OMat"}, "values": {"resistivity_300K_microohm_cm": null}, "ground_state": {"method": "r²SCAN", "program": "dft", "energy_above_hull_meV_per_atom": 0, "magnetic_order": "ferromagnetic"}, "notes_on_the_results": {"notes": ["No value is given. The ground state has moments, which a run in PBEsol didn't keep, and this calculation is of the crystal without them.", "The run for the linear response has 2.7 times as many states at the Fermi level as the ground state's, so its coupling could be that of another state. Relaxed again, its volume is 0.6% smaller. The run's numbers follow all the same. They may be far off.", "The DFT code relaxed the crystal again in r²SCAN, where its volume is 0.6% smaller. Linear response gave its harmonic phonons and their coupling to the electrons, on a mesh that stands for a supercell 12 Å wide. The electrons' smearing of 0.4 eV, with which the phonons were calculated, can hide a weak charge-density wave. For the sums over the Fermi surface, the phonons and their coupling were interpolated onto a much denser mesh.", "By the Boltzmann equation, phonons give a perfect crystal 151 μΩ cm at 300 K.", "Carriers, in r²SCAN: a plasma energy of 3.19 eV, 1.77 states per eV per atom at the Fermi level, and a root mean square speed of 0.17 × 10⁶ m/s. The density of states is averaged over much less than 0.1 eV, and a mean over that range differs from it.", "Scattering: λ = 1.55, and λ_tr = 1.55 with each collision counted by how much it turns the current. Half of λ_tr comes from phonons under 9.9 meV. The lifetime, by Drude's formula, is 3.18 fs.", "In μΩ cm, the resistivity is 1207 λ_tr over the square of the plasma energy in eV, times 0.97 for how fully 300 K excites the phonons, and times 0.85 for the rest: the current favours the states that scatter least, and the bands change within kT of the Fermi level. With only the temperature and the phonons' excitation changed, as in Ziman's formula, it rises by 0.354% per K at 300 K, and falls to 28.7 μΩ cm at 77 K, where that formula errs high. Half of the resistivity at 77 K comes from phonons under 8.7 meV.", "The mean free path, weighted by the current, is 0.971 nm. That is so short that a real crystal's resistivity would begin to saturate, below this value. A square wire 8 nm wide along an edge of the cubic cell would have 167 μΩ cm, if its walls scatter every electron diffusely. Wires in other directions may differ: in our two tests on cubic metals, they gave up to 7% more in NiAl, and about twice as much in ReO₃.", "By Drude's formula, the resistivity is scaled from the plasma energy on the Fermi surface's mesh to the converged one. The mean free path isn't scaled, and its change with the mesh isn't given. With an eighth of the points on the mesh for the Fermi surface, the resistivity comes out 1% lower, and the wire's differs by 1%. The full mesh's density of states is within 3% of the converged one. The phonons' own mesh wasn't refined. The phonons were calculated directly at none of the wavevectors that would double the primitive cell, so an instability there could be missed.", "Its λ is over 1.3, and one so large is often overstated. In our test, three compounds with one got about two to four times the λ that measurements give. The resistivity rises with λ. The Fermi level lies on a narrow peak, where the density of states is 59% above its mean over about 0.2 eV either way. The smeared phonons don't feel that peak, and scattering would wash it out, so λ may be too high. Spin fluctuations are left out, and if they are strong here they would add to the resistivity. Spin–orbit coupling is left out, which may matter with Au."]}, "run_times": {"this_property": ["r²SCAN single point, 2 runs (5 atoms): 7 s (128 k-points) and 11 s (1,372 k-points) on 4 vCPUs (Intel Xeon).", "r²SCAN relaxation (5 atoms, 9×9×9 k-mesh, 4 steps): 13 s on 4 vCPUs (Intel Xeon).", "r²SCAN DFPT electron–phonon coupling with its ground state, Boltzmann resistivity and Eliashberg equations (5 atoms, 9×9×9 k-mesh, 3×3×3 q-mesh, 24×24×24 fine k- and q-mesh): 6.5 min on 16 vCPUs (Intel Xeon).", "Together these used 1.8 vCPU-hours."]}}